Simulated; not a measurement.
{"formula": "Na2CdSnS4", "space_group": "I-4", "property": "relaxed structure and ground state", "method": {"name": "rev-vdW-DF2", "program": "VASP 6.6.1", "in_general": "The crystal is relaxed with density functional theory in VASP, a plane-wave PAW code, using rev-vdW-DF2, a nonlocal van der Waals functional, with spin. DFT starts from a learned potential's guess (PET-MAD or PET-OMat) where that lies near the starting structure, and from the starting structure too where the guess goes far. A few collinear magnetic orders are tried wherever a moment survives, and the relaxation keeps the starting symmetry unless such an order lowers it. All this is at 0 K, for perfectly ordered crystals, without zero-point energy, spin–orbit coupling or a Hubbard U. VASP gives the energies, forces and stresses, and our own optimiser moves the atoms and the cell, with the stress corrected for the finite cutoff."}, "structure": {"cell": {"a": 6.471, "c": 10.195}, "sites": [["Na", "2a", 0, 0, 0], ["Na", "2c", 0, 0.5, 0.25], ["Cd", "2b", 0, 0, 0.5], ["Sn", "2d", 0, 0.5, 0.75], ["S", "8g", 0.2138, 0.2638, 0.6255]], "relaxed_in": "rev-vdW-DF2", "starting_structure": "a calculated one from the Materials Project", "before_relaxation": {"space_group": "C2", "cell": {"a": 9.004, "b": 10.498, "c": 6.467, "beta": 133.8}, "sites": [["Na", "2a", 0, 0, 0], ["Na", "2b", 0, 0.2537, 0.5], ["Cd", "2a", 0, 0.4873, 0], ["Sn", "2b", 0, 0.7374, 0.5], ["S", "4c", 0.2115, 0.6117, 0.4719], ["S", "4c", 0.2296, 0.8597, 0.9403]]}}, "values": {"volume_Å3_per_atom": 26.68, "density_g_per_cm3": 3.15, "formation_energy_eV_per_atom": -0.82, "band_gap_eV": 1.8, "least_direct_gap_eV": 1.8, "magnetic_order": "none"}, "notes_on_the_results": {"notes": ["Relaxed Na₂CdSnS₄: space group I-4, 8 atoms in the primitive cell, 26.68 Å³ per atom, 3.15 g/cm³", "The crystal began in space group C2 with 8 atoms in the primitive cell, and ended within 0.03 Å of this higher symmetry.", "Neighbours: Na1 has 4 S at 2.72 Å [NaS₄ tetrahedron, angles 103 to 124°]. Na2 has 4 S at 2.82 Å [NaS₄ tetrahedron, angles 102 to 127°]. Cd has 4 S at 2.54 Å [CdS₄ tetrahedron, angles 105 to 120°]. Sn has 4 S at 2.42 Å [SnS₄ tetrahedron, angles 106 to 117°]. S has 1 Sn at 2.42 Å, 1 Cd at 2.54 Å and 2 Na at 2.72 and 2.82 Å.", "Formation energy: −0.820 eV per atom, from bcc Na (space group Im-3m), hcp Cd (space group P6_3/mmc), grey Sn (space group Fd-3m) and orthorhombic S₈ (space group Fddd).", "Magnetism: no moments survive from a start with parallel spins.", "Band gap (rev-vdW-DF2): 1.80 eV, direct, at Γ."]}, "run_times": {"this_calculation": ["VASP, rev-vdW-DF2 single point (8 atoms, 3×3×3 k-mesh, spin-polarised, light settings): 64 s on 16 vCPUs (AMD EPYC).", "The learned potential PET-OMat, finite-difference Hessian to precondition DFT's relaxation, 3 runs (8 atoms): 9 to 11 s each on 4 vCPUs (AMD EPYC), summing to 31 s.", "VASP, rev-vdW-DF2 relaxation, 3 runs (8 atoms): from 86 s (3×3×3 k-mesh, 4 steps) to 1.9 min (5×5×5 k-mesh, 3 steps) on 16 vCPUs, summing to 4.9 min.", "VASP, rev-vdW-DF2 single point with band energies (8 atoms, 4×4×4 k-mesh, bands at 65 k-points): 76 s on 16 vCPUs (AMD EPYC).", "Together these used 2.0 vCPU-hours."]}}